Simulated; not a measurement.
{"formula": "C6H6CdN8O4", "space_group": "C2/c", "property": "spin–orbit splittings at the band edges", "method": {"name": "r²SCAN with spin–orbit coupling", "program": "dft", "known_error": "In our tests on 11 semiconductors with no atom heavier than tellurium, r²SCAN's split-off energies were typically 5% under the measured ones (in Carrier and Wei, arXiv:cond-mat/0403409), while its gaps are usually too narrow, and its spin splittings have had only one test against measurement (Sakano et al., arXiv:1205.3005)."}, "notes": ["The bands, and so the gap, were made self-consistent with spin–orbit coupling, with no atom moved.", "The crystal has an inversion, which with time reversal keeps every level twofold, so no band's spins are split.", "Coordinates of k are in the reciprocal axes of the conventional cell.", "The remaining notes are on the crystal's structure and ground state.", "The gap in r²SCAN+rVV10 is typically 20 to 30% too narrow, by our tests."], "values": {"r²SCAN_gap_without_the_coupling_eV": 4.45, "r²SCAN_gap_with_the_coupling_eV": 4.45, "valence_top_at": "Γ", "conduction_bottom_at": "near k = (0.33, 0.25, −0.25)", "valence_spin_splitting_meV": 0, "valence_spin_splitting_coefficient_α_eV_Å": 0, "conduction_spin_splitting_meV": 0, "conduction_spin_splitting_coefficient_α_eV_Å": 0}, "structure": {"cell": {"a": 14.634, "b": 8.61, "c": 9.43, "beta": 117.33}, "sites": [["Cd", "4e", 0, 0.0374, 0.25], ["C", "8f", 0.0334, 0.2341, 0.5482], ["C", "8f", 0.0882, 0.3557, 0.6789], ["C", "8f", 0.2241, 0.106, 0.245], ["O", "8f", 0.0337, 0.1541, 0.9377], ["O", "8f", 0.0573, 0.2278, 0.4369], ["N", "8f", 0.1629, 0.4736, 0.055], ["N", "8f", 0.1747, 0.0231, 0.3056], ["N", "8f", 0.1757, 0.4241, 0.6702], ["N", "8f", 0.2469, 0.0576, 0.9297], ["H", "8f", 0.0332, 0.4481, 0.6629], ["H", "8f", 0.1138, 0.3044, 0.7967], ["H", "8f", 0.1898, 0.1795, 0.141]], "relaxed_in": "r²SCAN+rVV10", "starting_structure": "a measured one from the Crystallography Open Database"}, "ground_state": {"method": "r²SCAN+rVV10", "program": "dft", "energy_above_hull_meV_per_atom": 278, "magnetic_order": "none"}, "notes_on_the_results": {"notes": ["Without the coupling, neither edge is a threefold level that lies clear of the other bands, so no split-off energy is given."]}, "run_times": {"this_property": ["r²SCAN single point, 2 runs (50 atoms): 11 s (24 k-points) and 14 s (72 k-points) on 16 vCPUs (AMD EPYC).", "r²SCAN single point with band energies, 2 runs (50 atoms, 24 k-points): 18 s (bands at 29 k-points) and 27 s (bands at 67 k-points) on 16 vCPUs (AMD EPYC).", "r²SCAN+SOC single point with band energies (50 atoms, 24 k-points, with a search for the band edges over many further k-points): 23 s on 16 vCPUs (AMD EPYC).", "Together these used 25 vCPU-minutes."]}}